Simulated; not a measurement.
{"formula": "Rb3Cu2ZnF9", "space_group": "C2", "property": "electric field gradients and quadrupole couplings", "method": {"name": "r²SCAN+U (U = 3 eV on Cu)", "program": "dft", "known_error": "In our tests on 74 crystals, none a known magnet or with a U, 83 quadrupole couplings lay typically 10% from the measured ones, but small ones can be far off, and in four salts with nearly degenerate d orbitals Fe's Mössbauer splittings were mostly 1.6 to 3 times too large."}, "notes": ["The gradients are for atoms at rest. Vzz is the tensor's principal value of largest size. A coupling is the size of eQVzz/h, for the isotope's tabulated quadrupole moment Q (Stone, IAEA, INDC(NDS)-0833, 2021). A site's number counts its element's sites in the structure's order.", "The gradients are those of the magnetic state, whose order, uneven filling of the orbitals or slight distortion can give a site a gradient or an asymmetry that the structure's symmetry forbids. Where it makes a site's atoms differ, the largest is given. An NQR line leaves out the hyperfine field of that order, which would split it.", "The remaining notes are on the crystal's structure and ground state.", "In our tests on five chlorides and bromides, the gap in r²SCAN with a U was up to 1.5 eV too narrow. We have tested no fluoride, whose gap may be several eV too narrow.", "r²SCAN+U can choose the wrong magnetic order, or give one to a crystal that really has none.", "With a U, an order of the d orbitals can distort a crystal far more than it really does."], "caution": "The crystal's structure or ground state is in some doubt; see the notes after the results.", "values": {"sites": {"Rb1": {"Vzz_1e21_V_per_m2": -0.5, "asymmetry": 0.09, "isotope": "87Rb", "quadrupole_coupling_size_MHz": 1.62, "highest_NQR_line_MHz": 0.813}, "Rb2": {"Vzz_1e21_V_per_m2": 0.71, "asymmetry": 0.51, "isotope": "87Rb", "quadrupole_coupling_size_MHz": 2.29, "highest_NQR_line_MHz": 1.19}, "Cu": {"Vzz_1e21_V_per_m2": -23.5, "asymmetry": 0.62, "Vzz_axis": "at 89° to its shortest bond (to F)", "isotope": "63Cu", "quadrupole_coupling_size_MHz": 125, "highest_NQR_line_MHz": 66.5}, "Zn": {"Vzz_1e21_V_per_m2": -0.81, "asymmetry": 0.62, "isotope": "67Zn", "quadrupole_coupling_size_MHz": 2.4, "highest_NQR_line_MHz": 0.675}, "F1": {"Vzz_1e21_V_per_m2": 13.2, "asymmetry": 0.01}, "F2": {"Vzz_1e21_V_per_m2": 8.88, "asymmetry": 0.0}, "F3": {"Vzz_1e21_V_per_m2": 12.3, "asymmetry": 0.04}, "F4": {"Vzz_1e21_V_per_m2": 11.9, "asymmetry": 0.04}, "F5": {"Vzz_1e21_V_per_m2": 11.6, "asymmetry": 0.05}}}, "structure": {"cell": {"a": 9.958, "b": 5.882, "c": 7.144, "beta": 91.8}, "sites": [["Rb", "2a", 0, 0, 0], ["Rb", "4c", 0.168, 0.5124, 0.6687], ["Cu", "4c", 0.1633, 0.5038, 0.1705], ["Zn", "2b", 0, 0.0145, 0.5], ["F", "2a", 0, 0.4903, 0], ["F", "4c", 0.078, 0.7797, 0.3377], ["F", "4c", 0.0844, 0.274, 0.3301], ["F", "4c", 0.172, 0.0154, 0.6661], ["F", "4c", 0.2409, 0.7212, 0.0116]], "relaxed_in": "r²SCAN+U (U = 3 eV on Cu)", "starting_structure": "a calculated one from the Alexandria database"}, "ground_state": {"method": "r²SCAN+U", "program": "dft", "energy_above_hull_meV_per_atom": 14, "magnetic_order": "antiferromagnetic"}, "notes_on_the_results": {"notes": ["By Löwdin's projections, Cu's d orbitals hold 9.16 electrons, and dxy + dx²−y² − (dxz + dyz)/2 − dz² is −0.73, with z along the axis of Vzz. These counts move charge from anions to cations, so they compare only between sites with like neighbours, and to about 0.03 electron. A positive imbalance makes Vzz more positive, but uneven p orbitals, which aren't counted, often outweigh it.", "The remaining notes are on the crystal's structure and ground state.", "The crystal's relaxation began in space group P-3m1 with 15 atoms in the primitive cell, and didn't keep that symmetry.", "The electrons with a U may settle in several states, and this is the lowest that a search found in this cell."]}, "run_times": {"this_property": ["r²SCAN+U single point with electric field gradients (30 atoms, 90 k-points, spin-polarised): 1.9 min on 16 vCPUs (Intel Xeon).", "r²SCAN+U single point (30 atoms, 90 k-points, spin-polarised): 2.6 min on 16 vCPUs (Intel Xeon).", "Together these used 73 vCPU-minutes."]}}